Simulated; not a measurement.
{"formula": "C14H12Co3N2O12", "space_group": "P-1", "property": "magnetic ordering temperature, exchange couplings and magnons", "method": {"name": "r²SCAN+rVV10 fit to collinear orders' energies, with a classical Monte Carlo", "program": "The DFT code and UppASD 6.0.2", "known_error": "On insulators in our tests, it came within a quarter of the measured ordering temperature for 8 of 17, and was mostly too high."}, "notes": ["These values belong to the calculated collinear order, which may well not be the real one, and another order would have others.", "The couplings are from the energies of collinear orders, with the relaxed crystal held. 20 runs were made, in cells of up to 86 atoms. The k-meshes have 16 to 32 points.", "The Curie–Weiss temperature is much rougher than an ordering temperature, and can have the wrong sign where couplings compete.", "A coupling's neighbours are the number of such pairs that an atom of its first site has, on average.", "With the same couplings, quantum spins S would have mean-field and Curie–Weiss temperatures (S + 1)/S times as large as these classical ones.", "An element's sites are numbered as they come in the structure.", "The remaining notes are on the crystal's structure and ground state.", "Without a U, the gap in r²SCAN+rVV10 of a compound with moments on an open d shell can be several times too narrow.", "r²SCAN+rVV10 can choose the wrong magnetic order, or give one to a crystal that really has none."], "caution": "The crystal's structure or ground state is in some doubt; see the notes after the results.", "structure": {"cell": {"a": 6.525, "b": 6.689, "c": 9.831, "alpha": 76.8, "beta": 72.05, "gamma": 77.14}, "sites": [["N", "2i", 0.2012, 0.6897, 0.643], ["H", "2i", 0.045, 0.3135, 0.4457], ["H", "2i", 0.2456, 0.6763, 0.9573], ["H", "2i", 0.2584, 0.1523, 0.1644], ["H", "2i", 0.3324, 0.3125, 0.0313], ["H", "2i", 0.2983, 0.2017, 0.5399], ["H", "2i", 0.4695, 0.6985, 0.7104], ["Co", "1a", 0, 0, 0], ["Co", "2i", 0.0381, 0.5267, 0.8409], ["C", "2i", 0.1199, 0.7169, 0.5293], ["C", "2i", 0.1382, 0.781, 0.2665], ["C", "2i", 0.2389, 0.7694, 0.3862], ["C", "2i", 0.3903, 0.1839, 0.7904], ["C", "2i", 0.4064, 0.7221, 0.6171], ["C", "2i", 0.4543, 0.7982, 0.3593], ["C", "2i", 0.4648, 0.2219, 0.5221], ["O", "2i", 0.0179, 0.649, 0.2857], ["O", "2i", 0.0893, 0.6873, 0.9762], ["O", "2i", 0.1782, 0.9232, 0.1569], ["O", "2i", 0.2791, 0.2989, 0.138], ["O", "2i", 0.2952, 0.0299, 0.8393], ["O", "2i", 0.3587, 0.342, 0.8497]], "relaxed_in": "r²SCAN+rVV10", "starting_structure": "a measured one from the Crystallography Open Database"}, "values": {"curie_temperature_K": null, "mean_field_temperature_K": 114, "curie_weiss_temperature_K": -66, "model_keeps_the_order": true, "magnon_bandwidth_meV": 24, "spin_wave_stiffness_meV_Å2": 16, "exchange_stiffness_pJ_per_m": 0.05, "mean_spins_with_what_they_induce_μB": {"Co1": 3.0, "Co2": 3.0}, "chief_couplings": [{"pair": "Co2–Co2", "distance_Å": 2.96, "neighbours": 1, "spins": "parallel", "J_meV": 9.5}, {"pair": "Co2–Co2", "distance_Å": 6.52, "neighbours": 2, "spins": "parallel", "J_meV": -0.01}, {"pair": "Co2–Co2", "distance_Å": 6.69, "neighbours": 2, "spins": "parallel", "J_meV": 0.01}, {"pair": "Co2–Co2", "distance_Å": 6.8, "neighbours": 1, "spins": "parallel", "J_meV": -0.01}, {"pair": "Co2–Co2", "distance_Å": 6.97, "neighbours": 1, "spins": "parallel", "J_meV": 0.05}, {"pair": "Co2–Co2", "distance_Å": 7.09, "neighbours": 1, "spins": "parallel", "J_meV": -0.05}, {"pair": "Co1–Co2", "distance_Å": 3.54, "neighbours": 2, "spins": "opposed", "J_meV": -4.4}, {"pair": "Co1–Co2", "distance_Å": 3.77, "neighbours": 2, "spins": "opposed", "J_meV": -12.8}, {"pair": "Co1–Co2", "distance_Å": 6.92, "neighbours": 2, "spins": "opposed", "J_meV": -0.15}, {"pair": "Co1–Co1", "distance_Å": 6.52, "neighbours": 2, "spins": "parallel", "J_meV": -0.03}, {"pair": "Co1–Co1", "distance_Å": 6.69, "neighbours": 2, "spins": "parallel", "J_meV": -0.33}]}, "ground_state": {"method": "r²SCAN+rVV10", "program": "dft", "energy_above_hull_meV_per_atom": 161, "magnetic_order": "ferrimagnetic", "kind_of_order_is_decided_in_this_method": false}, "notes_on_the_results": {"notes": ["They are fitted to E = −Σ J e·e over pairs of unit vectors, so a positive J favours parallel spins. There are 12 couplings, out to 7.1 Å, which take in those of longer bonds. Of the couplings, 1 is too small to tell from none, and taken as none. The fit misses the energies by 0.00 meV per spin, where those energies span 23 meV per spin.", "All of one atom's couplings add up to: Co1 +34.1, Co2 +26.8 meV. In such a sum each counts as positive where it favours this order. In the model, parallel spins lie 23 meV per spin above this order, with the structure held.", "In the model this order is stable against every small turn, so no spiral, canting or other order lies lower.", "In a classical Monte Carlo (UppASD) it orders at 15 K, against 114 K in mean field. Its couplings of over a twentieth of the strongest join the spins only into chains. The Monte Carlo's figure then rests on what little holds the order together, and on the shape of the sample that was simulated, so it isn't given as a value. Whether and where the real crystal orders would also depend on quantum fluctuations and on the anisotropy, which is left out. In a ferrimagnet the Curie–Weiss temperature describes only the susceptibility far above the transition, and says little about the transition itself.", "The magnons are from linear spin-wave theory without anisotropy. Their stiffness is the geometric mean of three principal values that run from 2.8 to 220 meV Å².", "The remaining notes are on the crystal's structure and ground state.", "The magnetic order is undecided, since the lowest states are too close to rank with confidence."]}, "run_times": {"this_property": ["r²SCAN+rVV10 single point, 20 runs (spin-polarised): from 21 s (43 atoms, 32 k-points) to 76 s (86 atoms, 16 k-points) on 16 vCPUs (AMD EPYC), summing to 15 min.", "UppASD, classical Heisenberg Monte Carlo temperature scan with the model's ground state and spin waves (3 spins and 16 couplings per cell, supercells of some thousands of spins): 19 s on 16 vCPUs (AMD EPYC).", "Together these used 4.0 vCPU-hours."]}}